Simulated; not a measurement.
{"formula": "ScNb4C4", "space_group": "I4/m", "property": "orbital make-up of the electronic states", "method": {"name": "r²SCAN, with Löwdin's projections of the states", "program": "our DFT code", "known_error": "In our tests on 61 crystals, our DFT code and VASP agreed within 0.05 eV on a centre and 1 point on a share nine times in ten, but another choice of orbitals often changes a share by 10 to 60% of itself, and typically moves a centre by 0.1 eV, or by 0.3 for an early metal's d and 0.7 for a metal's p."}, "notes": ["Our DFT code projects the states on free atoms' orbitals, made orthogonal by Löwdin's method, and our own script averages over energy, so counts and shares are approximate.", "A shell's centre is the mean energy of the middle 80% of its filled states, over all its element's atoms, and its marks are the means around their 10% and 90% points. Its count includes its share of the bonds, so a formally empty shell has one too.", "Energies are from the Fermi level, and states are counted down to −17 eV. A shell may have gaps between its marks, so its centre is a mean and needn't be a level. Weight in a distant band can pull a mark far out, and the centre too.", "Densities of states are of both spins, and are converged to about 5%, except beside narrow peaks and in dips. Those at the Fermi level are averaged over about 0.1 eV, so beside a steep edge they take in its tail.", "The rest of the states lies in shells that aren't named, such as most elements' outer s, or in no orbital, as between the atoms. Most metals' empty p shells aren't projected on, so their neighbours' counts and shares take in part of that weight.", "The d shell of Sc is wide enough to take in part of the neighbours' states, so its weight in the filled states and at the Fermi level can be too high."], "values": {"filled_shells": {"Sc 3d": {"electrons_per_atom": 1.8, "centre_eV": -2.67, "lower_mark_eV": null, "upper_mark_eV": -0.5}, "Nb 4d": {"electrons_per_atom": 4.0, "centre_eV": null, "lower_mark_eV": null, "upper_mark_eV": -1.0}, "C 2p": {"electrons_per_atom": 3.2, "centre_eV": -4.32, "lower_mark_eV": -5.9, "upper_mark_eV": -2.7}}, "states_at_the_fermi_level_per_eV_per_atom": 0.2, "mean_states_per_eV_per_atom_in_ranges_from_the_fermi_level": {"−1.5 to 0 eV": 0.3, "−0.3 to 0 eV": 0.24, "0 to 0.3 eV": 0.22, "0 to 1.5 eV": 0.45}, "shares_at_the_fermi_level_percent": {"Nb 4d": 64, "Sc 3d": 17, "C 2p": 13, "the rest": 6}, "states_at_the_fermi_level_per_eV_per_atom_of_its_element": {"Sc 3d": 0.31, "Nb 4d": 0.29, "C 2p": 0.057}}, "structure": {"cell": {"a": 7.18, "c": 4.446}, "sites": [["Sc", "2a", 0, 0, 0], ["Nb", "8h", 0.1808, 0.3841, 0], ["C", "8h", 0.0992, 0.6973, 0]], "relaxed_in": "r²SCAN", "starting_structure": "a calculated one from the Alexandria database"}, "ground_state": {"method": "r²SCAN", "program": "our DFT code", "energy_above_hull_meV_per_atom": 0, "magnetic_order": "none"}, "notes_on_the_results": {"notes": ["Part of Nb 4d lies far down, among the s bands, which pull its lower mark down to −9.2 eV, and can pull its centre too, which comes out at −3.94 eV, so neither is given as a value.", "Part of Sc 3d lies far down, among the s bands, which pull its lower mark down to −8.2 eV, so that isn't given as a value.", "Within 1.5 eV of the Fermi level the density of states, per eV and atom and averaged over about 0.1 eV, is highest (0.60) at +0.65 eV. Within 1.5 eV of the Fermi level it is lowest (0.20) at +0.05 eV."]}, "run_times": {"this_property": ["Our DFT code, r²SCAN single point with density of states (9 atoms, 9×9×9 k-mesh, 17×17×17 k-mesh for the density of states): 24 s on 16 vCPUs (AMD EPYC)."]}}